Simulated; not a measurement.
{"formula": "Na2TaNbSe4", "space_group": "P-6m2", "property": "refractive index and optical absorption", "method": {"name": "r²SCAN by independent particles, moved to HSE06's gap, without excitons, local fields, phonons or spin–orbit coupling", "program": "dft", "known_error": "In our tests on 54 crystals with direct gaps over 1.2 eV, it missed the refractive index measured below the gap by 3% on average, while Abbe numbers were about a quarter too high, and absorption near the edge was often only half the measured."}, "caution": "Some of these results are doubtful; see the notes after them.", "structure": {"cell": {"a": 3.552, "c": 14.859}, "sites": [["Na", "2g", 0, 0, 0.2499], ["Ta", "1a", 0, 0, 0], ["Nb", "1b", 0, 0, 0.5], ["Se", "2h", "1/3", "2/3", 0.1101], ["Se", "2i", "2/3", "1/3", 0.3894]], "relaxed_in": "r²SCAN", "starting_structure": "a calculated one from the Open Quantum Materials Database"}, "values": {"refractive_index_at_long_wavelengths": 3.34, "electronic_permittivity": 11.2, "refractive_index_at_589_nm": 3.89, "refractive_index_at_589_nm_by_polarisation": {"across c": 4.35, "along c": 2.79}, "birefringence_at_long_wavelengths": 0.795, "birefringence_at_589_nm": 1.561, "abbe_number": null, "onset_of_direct_absorption_at_1_per_μm_eV": 1.54, "onset_above_band_gap_eV": 0.63, "onset_of_direct_absorption_at_10_per_μm_eV": 1.61, "direct_absorption_at_589_nm_per_μm": 38, "efficiency_of_an_ideal_solar_cell_0.5_μm_thick_by_direct_absorption_percent": 15.7}, "ground_state": {"method": "r²SCAN", "program": "dft", "energy_above_hull_meV_per_atom": 0, "magnetic_order": "none"}, "notes_on_the_results": {"notes": ["Every transition is moved up by 0.21 eV, which makes the least direct gap 1.32 eV, as in HSE06. The band gap in HSE06 is 0.91 eV, and without phonons nothing is absorbed between the two.", "The transition across r²SCAN's least direct gap, at H, is forbidden or nearly so: its Kane energy 2|p|²/m is under 0.01 eV. The first transition at that point whose mean Kane energy is 1 eV or more lies 0.26 eV higher.", "Some polarisation reaches 1 per μm at 1.53 eV, and at 1.69 eV all of them do, a spread of 0.16 eV. By axis, it is first reached at 1.53 eV across c and 1.69 eV along c.", "Up to 8 eV, the mean ε₂, smoothed by 0.1 eV, has peaks of 13 at 2.1 eV and 11 at 4.8 eV.", "Light of 589 nm lies above the direct gap, so the index there is the real part of a complex one, which we haven't tested and which can change fast with the wavelength. The mean index doesn't rise from 656 nm to 486, where it is 4.29 and 3.31, so it has no Abbe number.", "Sunlight (AM1.5G) offers 52.1 mA/cm² above the band gap of 0.91 eV, of which a film 500 nm thick on a mirror, with no reflection at its front, absorbs 28.0 by direct transitions. With only the radiative loss of a perfect absorber with that gap, a film's efficiency would be 15.7%. With so indirect a gap a real film also absorbs with a phonon's help, as silicon does, and could be far more efficient.", "Spin–orbit coupling, which is left out, narrows the least direct gap by 0.24 eV, and may move the onsets by as much.", "The onsets share the error of HSE06's gap. In our tests on 27 semiconductors to which it gave under 1 eV, HSE06 missed the measured gap by 0.2 eV on average.", "The remaining notes are on the crystal's structure and ground state.", "At its size, the gap in r²SCAN is typically 20 to 40% too narrow, by our tests, and can be under half the real one."]}, "run_times": {"this_property": ["HSE06 single point with band energies (8 atoms, 128 k-points, bands at 4 k-points): 38 s on 16 vCPUs (Intel Xeon).", "HSE06 single point (8 atoms, 128 k-points): 14 s on 16 vCPUs (AMD EPYC).", "r²SCAN single point with independent-particle optics (8 atoms, 300 k-points, 96 bands, k·p interpolation between the k-points): 25 s on 4 vCPUs (AMD EPYC).", "r²SCAN single point with independent-particle optics (8 atoms, 300 k-points, 1 k-point for the optics, 22 empty bands): 11 s on 4 vCPUs (AMD EPYC).", "Together these used 16 vCPU-minutes."]}}